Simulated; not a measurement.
{"formula": "Sr5Ge3", "space_group": "I4/mcm", "property": "phonon-limited electrical resistivity", "method": {"name": "An attempt at harmonic phonons and their coupling to the electrons by linear response in r²SCAN, without spin–orbit coupling", "program": "dft", "known_error": "In our tests, several metals that have been made had an imaginary phonon in PBEsol, and of the 48 that didn't, three had one in r²SCAN."}, "values": {"resistivity_300K_microohm_cm": null}, "structure": {"cell": {"a": 8.159, "c": 15.805}, "sites": [["Sr", "4c", 0, 0, 0], ["Sr", "16l", 0.1797, 0.6797, 0.1393], ["Ge", "4a", 0, 0, 0.25], ["Ge", "8h", 0.387, 0.887, 0]], "relaxed_in": "r²SCAN", "starting_structure": "a measured one from the Crystallography Open Database"}, "ground_state": {"method": "r²SCAN", "program": "dft", "energy_above_hull_meV_per_atom": 7, "magnetic_order": "none"}, "notes_on_the_results": {"notes": ["No value is given. In r²SCAN it has an imaginary harmonic phonon, of 1.4i meV at q = (0, 0, 1) in the reciprocal axes of the cell that is given, which is small enough to be an error of the meshes or the functional. In that phonon, Sr has 92% of the atoms' mean square displacement. That displacement is 70% along c and 30% in the plane of a and b. Of the mean square motion between Sr and its nearest neighbours (Ge), 3% is along the bonds and the rest across them. There were 2 runs, in which the phonons' mesh, the k-points and the Fermi surface's mesh stood for supercells of the following widths. At 12, 35 and 92 Å, a calculated phonon was imaginary, at 1.4i meV. At 12, 46 and 92 Å, the same happened."]}, "run_times": {"this_property": ["r²SCAN single point (16 atoms, 16 k-points): 7 s on 4 vCPUs (AMD EPYC).", "r²SCAN single point (16 atoms, 200 k-points): 11 s on 16 vCPUs (AMD EPYC).", "r²SCAN relaxation (16 atoms, 75 k-points, 2 steps): 9 s on 16 vCPUs (AMD EPYC).", "r²SCAN DFPT electron–phonon coupling with its ground state, Boltzmann resistivity and Eliashberg equations, completed despite an imaginary phonon, 2 runs (16 atoms, 4-point q-mesh, 2,048-point fine k- and q-mesh): 40 min (108 k-points) and 40 min (256 k-points) on 60 vCPUs (AMD EPYC).", "Together these used 79 vCPU-hours."]}}